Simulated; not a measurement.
{"formula": "Y2In", "space_group": "P-62m", "property": "plasma frequency and Fermi velocity", "method": {"name": "r²SCAN", "program": "The DFT code and BoltzTraP2 26.3.1", "known_error": "In our tests on 28 metals, its plasma frequencies missed the measured ones by 13% in the median and were mostly too high, most of all in the magnets Fe and FeSn, at 1.7 and 2.6 times the measured."}, "notes": ["BoltzTraP2 interpolated the bands from 90 irreducible k-points. The sums over the Fermi surface are at 300 K, without spin–orbit coupling. The plasma frequency is Drude's, unscreened. All electrons are taken to have one mean free path λ, which isn't calculated. Correlations that make electrons heavier are left out.", "These are the figures of the magnetic order that is given, and can change much with that order.", "The remaining notes are on the crystal's structure and ground state.", "r²SCAN can give a metal moments that are too large, or that the real one lacks, and can choose the wrong order."], "caution": "Some of these results are doubtful; see the notes after them.", "structure": {"cell": {"a": 8.639, "c": 4.121}, "sites": [["Y", "3f", 0.3972, 0, 0], ["Y", "3g", 0.7335, 0, 0.5], ["In", "1a", 0, 0, 0], ["In", "2d", "1/3", "2/3", 0.5]], "relaxed_in": "r²SCAN", "starting_structure": "a calculated one from the Alexandria database"}, "values": {"plasma_frequency_eV": 2.9, "rms_fermi_velocity_1e5_m_per_s": 3.9, "resistivity_times_mean_free_path_1e-16_ohm_m2": 24.5, "lowest_plasma_frequency_eV": 1.13, "highest_plasma_frequency_eV": 4.76, "resistivity_times_mean_free_path_along_best_axis_1e-16_ohm_m2": 9.48, "resistivity_times_mean_free_path_along_worst_axis_1e-16_ohm_m2": 116, "spin_polarisation_of_current_percent": 30}, "ground_state": {"method": "r²SCAN", "program": "dft", "energy_above_hull_meV_per_atom": 11, "magnetic_order": "ferromagnetic"}, "notes_on_the_results": {"notes": ["The plasma frequency is 1.13 eV in the ab plane and 4.76 along c, with a root mean square of 2.90.", "The resistivity times λ is 116 × 10⁻¹⁶ Ω m² in the ab plane and 9.48 along c, with a harmonic mean of 24.5.", "The mean plasma frequency is 2.33 eV for the majority spin and 1.72 eV for the minority spin, which add in squares. In these sums the two spins have 0.47 and 0.16 states per eV and atom, with root-mean-square velocities of 3.64 and 4.57 × 10⁵ m/s. With one relaxation time, the current's spin polarisation is 30%, in favour of the majority spin.", "Its free electrons move almost only along one direction. Such a metal often opens a gap by a Peierls distortion, which needs a larger cell or less symmetry than the relaxation allows.", "The remaining notes are on the crystal's structure and ground state.", "The crystal lies 11 meV per atom above another structure of this formula, a measured one (COD 1539401) in space group P6_3/mmc."]}, "run_times": {"this_property": ["r²SCAN single point with band energies, 3 runs (9 atoms, 432 k-points, spin-polarised): from 30 s (bands at 42 k-points) to 65 s (bands at 320 k-points) on 16 vCPUs (Intel Xeon), summing to 2.4 min.", "BoltzTraP2, band interpolation and Boltzmann transport, 2 runs (9 atoms, 16 bands): 3 s (42 irreducible k-points) and 3 s (90 irreducible k-points) on 4 vCPUs (AMD EPYC).", "Together these used 38 vCPU-minutes."]}}